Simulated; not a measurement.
{"formula": "Na4UO2(CO3)3", "space_group": "P-3c1", "property": "Bader charges", "method": {"name": "r²SCAN, with Bader's analysis of the density", "program": "our DFT code", "known_error": "In our tests on over 100 crystals, our DFT code's and VASP's mean charges of an element differed by 0.01 e in the median, and by about 0.3 e at most, in perchlorates, where our DFT code's match a calculation with all the electrons."}, "notes": ["Sites are numbered by element in the order of the structure's list, and are given only where an element's atoms differ by 0.05 e or more.", "A Bader charge is not an oxidation state: in a salt it's usually smaller, and in an alloy it also counts how the atoms share the space.", "Our own script averages the atoms' charges, and gives any maximum of the density on a bond between two like atoms of a non-metal or metalloid to those atoms.", "The values leave out spin–orbit coupling.", "The remaining notes are on the crystal's structure and ground state.", "Where empty 5f levels set the gap, that in r²SCAN can be far narrower than a hybrid functional's, and we haven't tested it against measurement.", "With spin–orbit coupling a gap in r²SCAN is usually too narrow, so it needn't be nearer the real one than the gap without."], "caution": "The crystal's structure or ground state is in some doubt; see the notes after the results.", "values": {"mean_charges_e": {"Na": 0.91, "U": 3.03, "C": 2.36, "O": -1.25}, "charges_of_unlike_sites_e": {"O1": -1.03, "O2": -1.04, "O3": -1.34, "O4": -1.27, "O5": -1.27}, "mean_basin_volumes_Å3": {"Na": 8.9, "U": 14.1, "C": 3.3, "O": 16.4}}, "structure": {"cell": {"a": 9.31, "c": 12.814}, "sites": [["Na", "2a", 0, 0, 0.25], ["Na", "2b", 0, 0, 0], ["Na", "12g", 0.1277, 0.4359, 0.1248], ["U", "4d", "1/3", "2/3", 0.3702], ["C", "12g", 0.0749, 0.3275, 0.8717], ["O", "4d", "1/3", "2/3", 0.0131], ["O", "4d", "1/3", "2/3", 0.2272], ["O", "12g", 0.036, 0.2142, 0.6224], ["O", "12g", 0.0453, 0.4493, 0.8821], ["O", "12g", 0.1443, 0.3749, 0.3558]], "relaxed_in": "r²SCAN", "starting_structure": "a measured one from the Crystallography Open Database"}, "ground_state": {"method": "r²SCAN", "program": "our DFT code", "energy_above_hull_meV_per_atom": 0, "magnetic_order": "none"}, "notes_on_the_results": {"notes": ["The remaining notes are on the crystal's structure and ground state.", "The ground state's band edges weren't searched for again with spin–orbit coupling, so its gap with that may be too wide."]}, "run_times": {"this_property": ["Our DFT code, r²SCAN single point with Bader charges (76 atoms, 48 k-points): 44 s on 16 vCPUs (Intel Xeon)."]}}